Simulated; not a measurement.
{"formula": "KSrRhO3", "space_group": "C2/m", "property": "Bader charges", "method": {"name": "r²SCAN, with Bader's analysis of the density", "program": "our DFT code", "known_error": "In our tests on over 100 crystals, our DFT code's and VASP's mean charges of an element differed by 0.01 e in the median, and by about 0.3 e at most, in perchlorates, where our DFT code's match a calculation with all the electrons."}, "notes": ["Sites are numbered by element in the order of the structure's list, and are given only where an element's atoms differ by 0.05 e or more.", "A Bader charge is not an oxidation state: in a salt it's usually smaller, and in an alloy it also counts how the atoms share the space.", "Our own script averages the atoms' charges, and gives any maximum of the density on a bond between two like atoms of a non-metal or metalloid to those atoms.", "Electrons between the atoms, as in an electride, count as an atom's unless the density has a maximum there.", "The remaining notes are on the crystal's structure and ground state.", "Without a U, r²SCAN can turn an insulating oxide or halide with moments into a metal.", "r²SCAN can give a metal moments that are too large, or that the real one lacks, and can choose the wrong order."], "caution": "The crystal's structure or ground state is in some doubt; see the notes after the results.", "structure": {"cell": {"a": 13.381, "b": 3.941, "c": 7.575, "beta": 105.94}, "sites": [["K", "4i", 0.1452, 0, 0.0675], ["Sr", "4i", 0.1518, 0, 0.5792], ["Rh", "4i", 0.496, 0, 0.7298], ["O", "4i", 0.0041, 0, 0.2781], ["O", "4i", 0.3451, 0, 0.6439], ["O", "4i", 0.3552, 0, 0.206]], "relaxed_in": "r²SCAN", "starting_structure": "a calculated one from the Alexandria database"}, "values": {"mean_charges_e": {"K": 0.82, "Sr": 1.59, "Rh": 1.09, "O": -1.17}, "charges_of_unlike_sites_e": {"O1": -1.11, "O2": -1.22, "O3": -1.16}, "mean_basin_volumes_Å3": {"K": 18.9, "Sr": 16.5, "Rh": 16.9, "O": 14.6}}, "ground_state": {"method": "r²SCAN", "program": "our DFT code", "energy_above_hull_meV_per_atom": 49, "magnetic_order": "antiferromagnetic"}, "notes_on_the_results": {"notes": ["The remaining notes are on the crystal's structure and ground state.", "The ground state leaves out spin–orbit coupling, which is strong on Rh, and can change or remove the moments, and with them the order and any gap."]}, "run_times": {"this_property": ["Our DFT code, r²SCAN single point with Bader charges (12 atoms, 640 k-points, spin-polarised): 2.0 min on 16 vCPUs (Intel Xeon)."]}}